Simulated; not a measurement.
{"formula": "Y3HgCd3Ga2", "space_group": "P-62m", "property": "Bader charges", "method": {"name": "r²SCAN, with Bader's analysis of the density", "program": "our DFT code", "known_error": "In our tests on over 100 crystals, our DFT code's and VASP's mean charges of an element differed by 0.01 e in the median, and by about 0.3 e at most, in perchlorates, where our DFT code's match a calculation with all the electrons."}, "notes": ["A Bader charge is not an oxidation state: in a salt it's usually smaller, and in an alloy it also counts how the atoms share the space.", "Our own script averages the atoms' charges, and gives any maximum of the density on a bond between two like atoms of a non-metal or metalloid to those atoms.", "Electrons between the atoms, as in an electride, count as an atom's unless the density has a maximum there.", "The values leave out spin–orbit coupling."], "values": {"mean_charges_e": {"Y": 1.61, "Hg": -1.13, "Cd": -0.35, "Ga": -1.33}, "mean_basin_volumes_Å3": {"Y": 17.4, "Hg": 27.5, "Cd": 23.6, "Ga": 26.9}}, "structure": {"cell": {"a": 7.298, "c": 4.43}, "sites": [["Y", "3f", 0.4239, 0, 0], ["Hg", "1a", 0, 0, 0], ["Cd", "3g", 0.7442, 0, 0.5], ["Ga", "2d", "1/3", "2/3", 0.5]], "relaxed_in": "r²SCAN", "starting_structure": "a calculated one from the Open Quantum Materials Database"}, "ground_state": {"method": "r²SCAN", "program": "our DFT code", "energy_above_hull_meV_per_atom": 0, "magnetic_order": "none"}, "run_times": {"this_property": ["Our DFT code, r²SCAN single point with Bader charges (9 atoms, 539 k-points): 49 s on 4 vCPUs (Intel Xeon)."]}}